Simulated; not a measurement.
{"formula": "KNiF3", "space_group": "Pm-3m", "property": "the elastic constants, and the bulk, shear and Young's moduli", "method": {"name": "small strains, starting from the crystal as relaxed in r²SCAN+rVV10", "program": "our DFT code", "run_in": "r²SCAN+rVV10", "as_run": ["Our DFT code strained the relaxed crystal, in r²SCAN+rVV10."], "in_general": "The cell is strained slightly along each independent direction, its atoms are relaxed, and the elastic constants are read from the stresses, in the ground state's own method and magnetic order. The moduli are Hill's means for a dense polycrystal at 0 K. They say how a perfect crystal gives at first, and nothing of when it yields or breaks. Our DFT code, VASP or ABINIT gives the forces and stresses, and our own scripts fit the constants to them. Outside our DFT code they also relax the atoms, and they correct VASP's stress for its cutoff."}, "notes": ["Our DFT code strained the relaxed crystal, in r²SCAN+rVV10."], "structure": {"cell": {"a": 3.977}, "sites": [["K", "1a", 0, 0, 0], ["Ni", "1b", 0.5, 0.5, 0.5], ["F", "3c", 0, 0.5, 0.5]], "relaxed_in": "r²SCAN+rVV10", "starting_structure": "a measured one from the Crystallography Open Database"}, "values": {"bulk_modulus_in_GPa": 94, "shear_modulus_in_GPa": 49, "Young's_modulus_in_GPa": 124}, "notes_on_the_results": {"notes": ["Elastic constants in GPa (atoms relaxed under strains of about 1%): C₁₁ = 182, C₁₂ = 50.0, C₄₄ = 39.5.", "A polycrystal, by Hill's mean: bulk modulus 93.9 GPa, shear modulus 48.5 GPa, Young's modulus 124 GPa, Poisson's ratio 0.28."]}, "run_times": {"this_calculation": ["Our DFT code, r²SCAN+rVV10 relaxation in a fixed cell for the elastic constants, 2 runs (10 atoms, 5×5×5 k-mesh, spin-polarised, 1 step): 4 to 5 s each on 16 vCPUs (AMD EPYC).", "Our DFT code, r²SCAN+rVV10 relaxation in a fixed cell for the elastic constants (10 atoms, 5×5×5 k-mesh, spin-polarised, 1 step): 6 s on 4 vCPUs (AMD EPYC).", "Together these used 2.8 vCPU-minutes."]}}